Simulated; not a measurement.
{"series": "A molecule breaks one of a surface atom's bonds (the etchant: Cl₂; the proton's relay: none; the surface: amorphous SiO₂ with 1.4 free OH per nm²; the site: 1; the atom's end groups at first: F; the kind of bond: one to the solid; the earlier steps' gas: HF)", "what_changes": "the number of earlier steps on that atom", "about": "These values are gathered from the members' own records, and the series may have further members that aren't given here. A pair of members is compared in the methods that have both. The methods disagree on it if two put it in opposite orders, each by more than any stated margin, and it's otherwise too close to tell if one is within that margin. Signs are counted likewise. A percentage is null where the mean size is within the margin. Agreement between methods doesn't show that they're right.", "quantities": [{"quantity": "the adsorption energy, in eV", "methods_and_checks": ["Plane-wave PAW DFT on slabs in VASP 6.6.1, with no zero-point terms. A learned potential proposed the structures, r²SCAN+rVV10 converged them, and any other method is a single point on those. Where 17 saddles from the same search were set against experiments, mostly for small molecules on silicon and metals, r²SCAN+rVV10's energy from the gas was off by 0.38 eV on average (70% of their mean size), and too low in 16. Against seven measured activation energies of eliminations from silanes, halodisilanes and germanes in the gas, r²SCAN+rVV10 with zero-point terms was off by 0.18 eV on average (8%), and missed our mark on the changes between like reactions (0.28 eV off, or about 100% of their mean size). On those molecules ωB97M-V (7%) and CCSD(T) (5%) met our marks. The highest step of one atom's removal didn't predict the measured activation energies of eight whole etches of Si and SiO₂, and missed our mark. Three of those, all by halogens or their atoms, had a stage for which no path to a stable product was found, and the other five were off by 0.8 eV on average (about 80%). These checks, and any counts of repeated searches, are from calculations in our DFT code, another code. The quickest 26 of 28 steps that were searched afresh in both codes had the same sort of outcome, though in one a search found only a part of the path. Their r²SCAN+rVV10 barriers and other energies differed by a mean 0.018 eV (under 2%), and by at most 0.05 eV but for two reaction energies (0.13 and 0.28 eV), whose searches probably found different products. The other 2 weren't compared. RPBE has no dispersion term, so can put a state that dispersion binds, as it does a large adsorbed molecule, far too high. The methods' agreement is therefore also counted without it. A value “on a cluster” is a hybrid's on the slab, corrected to the named method on a cluster that is cut from it, and so isn't independent of that hybrid's."], "members": [{"member": "0, (*O)₃SiF, bond to *O (a back bond)", "note": "Its own record lists a doubt.", "r²SCAN+rVV10": -0.37, "CCSD(T) on a cluster": -0.35, "HSE06-D3(BJ)": -0.37, "rev-vdW-DF2": -0.34, "RPBE": 0.09, "ωB97M-V on a cluster": -0.35}, {"member": "1, (*O)₂SiF₂, bond to *O (a back bond)", "note": "Its own record lists a doubt.", "r²SCAN+rVV10": -0.38, "HSE06-D3(BJ)": -0.38, "rev-vdW-DF2": -0.35, "RPBE": 0.2, "ωB97M-V on a cluster": -0.36}], "agreement": {"margin": 0.03, "all methods but CCSD(T) on a cluster and RPBE and ωB97M-V on a cluster": {"on_each_member's_sign": {"agree": 2, "disagree": 0}, "on_each_pair's_order": {"agree": 0, "disagree": 0, "too_close_to_tell": 1}}, "all methods": {"on_each_member's_sign": {"agree": 0, "disagree": 2}, "on_each_pair's_order": {"agree": 0, "disagree": 0, "too_close_to_tell": 1}}, "HSE06-D3(BJ) against r²SCAN+rVV10": {"on_each_member's_sign": {"agree": 2, "disagree": 0}, "on_each_pair's_order": {"agree": 0, "disagree": 0, "too_close_to_tell": 1}, "mean_difference": 0.0, "mean_absolute_difference_as_percent_of_the_mean_size": 0.0, "mean_absolute_difference_in_changes_between_members_as_percent_of_their_mean_size": null}, "rev-vdW-DF2 against r²SCAN+rVV10": {"on_each_member's_sign": {"agree": 2, "disagree": 0}, "on_each_pair's_order": {"agree": 0, "disagree": 0, "too_close_to_tell": 1}, "mean_difference": 0.03, "mean_absolute_difference_as_percent_of_the_mean_size": 8.0, "mean_absolute_difference_in_changes_between_members_as_percent_of_their_mean_size": null}, "RPBE against r²SCAN+rVV10": {"on_each_member's_sign": {"agree": 0, "disagree": 2}, "on_each_pair's_order": {"agree": 0, "disagree": 0, "too_close_to_tell": 1}, "mean_difference": 0.52, "mean_absolute_difference_as_percent_of_the_mean_size": 138.7, "mean_absolute_difference_in_changes_between_members_as_percent_of_their_mean_size": null}, "ωB97M-V on a cluster against r²SCAN+rVV10": {"on_each_member's_sign": {"agree": 2, "disagree": 0}, "on_each_pair's_order": {"agree": 0, "disagree": 0, "too_close_to_tell": 1}, "mean_difference": 0.02, "mean_absolute_difference_as_percent_of_the_mean_size": 5.3, "mean_absolute_difference_in_changes_between_members_as_percent_of_their_mean_size": null}}}, {"quantity": "the reaction energy, in eV", "methods_and_checks": ["Plane-wave PAW DFT on slabs in VASP 6.6.1, with no zero-point terms. A learned potential proposed the structures, r²SCAN+rVV10 converged them, and any other method is a single point on those. Where 17 saddles from the same search were set against experiments, mostly for small molecules on silicon and metals, r²SCAN+rVV10's energy from the gas was off by 0.38 eV on average (70% of their mean size), and too low in 16. Against seven measured activation energies of eliminations from silanes, halodisilanes and germanes in the gas, r²SCAN+rVV10 with zero-point terms was off by 0.18 eV on average (8%), and missed our mark on the changes between like reactions (0.28 eV off, or about 100% of their mean size). On those molecules ωB97M-V (7%) and CCSD(T) (5%) met our marks. The highest step of one atom's removal didn't predict the measured activation energies of eight whole etches of Si and SiO₂, and missed our mark. Three of those, all by halogens or their atoms, had a stage for which no path to a stable product was found, and the other five were off by 0.8 eV on average (about 80%). These checks, and any counts of repeated searches, are from calculations in our DFT code, another code. The quickest 26 of 28 steps that were searched afresh in both codes had the same sort of outcome, though in one a search found only a part of the path. Their r²SCAN+rVV10 barriers and other energies differed by a mean 0.018 eV (under 2%), and by at most 0.05 eV but for two reaction energies (0.13 and 0.28 eV), whose searches probably found different products. The other 2 weren't compared. RPBE has no dispersion term, so can put a state that dispersion binds, as it does a large adsorbed molecule, far too high. The methods' agreement is therefore also counted without it. A value “on a cluster” is a hybrid's on the slab, corrected to the named method on a cluster that is cut from it, and so isn't independent of that hybrid's."], "members": [{"member": "0, (*O)₃SiF, bond to *O (a back bond)", "note": "Its own record lists a doubt. It's to the lowest product found. The path's own is -0.35 eV in r²SCAN+rVV10. ", "r²SCAN+rVV10": -0.51, "HSE06-D3(BJ)": -0.49, "rev-vdW-DF2": -0.24, "RPBE": 0.27}, {"member": "1, (*O)₂SiF₂, bond to *O (a back bond)", "note": "Its own record lists a doubt.", "r²SCAN+rVV10": 0.53, "HSE06-D3(BJ)": 0.51, "rev-vdW-DF2": 0.46, "RPBE": 1.0, "ωB97M-V on a cluster": 0.53}], "agreement": {"margin": 0.03, "all methods but RPBE and ωB97M-V on a cluster": {"on_each_member's_sign": {"agree": 2, "disagree": 0}, "on_each_pair's_order": {"agree": 1, "disagree": 0}}, "all methods": {"on_each_member's_sign": {"agree": 1, "disagree": 1}, "on_each_pair's_order": {"agree": 1, "disagree": 0}}, "HSE06-D3(BJ) against r²SCAN+rVV10": {"on_each_member's_sign": {"agree": 2, "disagree": 0}, "on_each_pair's_order": {"agree": 1, "disagree": 0}, "mean_difference": 0.0, "mean_absolute_difference_as_percent_of_the_mean_size": 3.8, "mean_absolute_difference_in_changes_between_members_as_percent_of_their_mean_size": 3.8}, "rev-vdW-DF2 against r²SCAN+rVV10": {"on_each_member's_sign": {"agree": 2, "disagree": 0}, "on_each_pair's_order": {"agree": 1, "disagree": 0}, "mean_difference": 0.1, "mean_absolute_difference_as_percent_of_the_mean_size": 32.7, "mean_absolute_difference_in_changes_between_members_as_percent_of_their_mean_size": 32.7}, "RPBE against r²SCAN+rVV10": {"on_each_member's_sign": {"agree": 1, "disagree": 1}, "on_each_pair's_order": {"agree": 1, "disagree": 0}, "mean_difference": 0.625, "mean_absolute_difference_as_percent_of_the_mean_size": 120.2, "mean_absolute_difference_in_changes_between_members_as_percent_of_their_mean_size": 29.8}}}]}